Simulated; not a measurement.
{"formula": "MgGa4Al3", "space_group": "Pmma", "property": "plasma frequency and Fermi velocity", "method": {"name": "r²SCAN", "program": "The DFT code and BoltzTraP2 26.3.1", "known_error": "In our tests on 28 metals, its plasma frequencies missed the measured ones by 13% in the median and were mostly too high, most of all in the magnets Fe and FeSn, at 1.7 and 2.6 times the measured."}, "notes": ["BoltzTraP2 interpolated the bands from 6370 irreducible k-points. The sums over the Fermi surface are at 300 K, without spin–orbit coupling. The plasma frequency is Drude's, unscreened. All electrons are taken to have one mean free path λ, which isn't calculated. Correlations that make electrons heavier are left out."], "structure": {"cell": {"a": 9.437, "b": 5.932, "c": 4.884}, "sites": [["Mg", "2a", 0, 0, 0], ["Ga", "4h", 0, 0.2561, 0.5], ["Ga", "4k", 0.25, 0.2576, 0.1464], ["Al", "2b", 0, 0.5, 0], ["Al", "2e", 0.25, 0, 0.6298], ["Al", "2f", 0.25, 0.5, 0.6562]], "relaxed_in": "r²SCAN", "starting_structure": "a calculated one from the Alexandria database"}, "values": {"plasma_frequency_eV": 8.61, "rms_fermi_velocity_1e5_m_per_s": 11.7, "resistivity_times_mean_free_path_1e-16_ohm_m2": 8.35, "lowest_plasma_frequency_eV": 7.97, "highest_plasma_frequency_eV": 9.06, "resistivity_times_mean_free_path_along_best_axis_1e-16_ohm_m2": 7.96, "resistivity_times_mean_free_path_along_worst_axis_1e-16_ohm_m2": 9.15}, "ground_state": {"method": "r²SCAN", "program": "dft", "energy_above_hull_meV_per_atom": 115, "magnetic_order": "none"}, "notes_on_the_results": {"notes": ["The plasma frequency is 9.06 eV along a, 8.77 along b and 7.97 along c, with a root mean square of 8.61. On their own k-mesh, these sums have 0.35 states per eV and atom at the Fermi level.", "The resistivity times λ is 7.96 × 10⁻¹⁶ Ω m² along a, 8.05 along b and 9.15 along c, with a harmonic mean of 8.35."]}, "run_times": {"this_property": ["r²SCAN single point with band energies, 15 runs (16 atoms, 180 k-points): from 8 s (bands at 60 k-points) to 46 s (bands at 1,593 k-points) on 16 vCPUs (AMD EPYC), summing to 6.7 min.", "BoltzTraP2, band interpolation and Boltzmann transport, 5 runs (16 atoms, 12 bands): from 19 s (60 irreducible k-points) to 75 s (2,310 irreducible k-points) on 4 vCPUs (AMD EPYC), summing to 2.9 min.", "BoltzTraP2, band interpolation and Boltzmann transport (16 atoms, 12 bands, 6,370 irreducible k-points): 2.8 min on 32 vCPUs (AMD EPYC).", "Together these used 3.5 vCPU-hours."]}}